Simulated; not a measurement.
{"formula": "C7H7NO6Sr", "space_group": "P-1", "property": "point defect", "of": {"defect": "C vacancy", "site": ["C", "2i", 0.1825, 0.6757, 0.9114]}, "method": {"name": "HSE06 supercell at one k-point, with the atoms held where r²SCAN+rVV10 left them after a search in PBEsol, and corrected for its size", "program": "VASP 6.6.1, with our DFT code for the band gap and the permittivities, and pydefect 0.10.1 for the correction"}, "notes": ["Only the nearest neighbours are listed, so longer bonds may be left out.", "The remaining notes are on the crystal's structure and ground state.", "The gap in r²SCAN+rVV10 is typically 20 to 30% too narrow, by our tests."], "caution": "Some of these results are doubtful; see the notes after them.", "values": {"host_band_gap_eV": 4.77, "stable_charges": [1, 0], "transition_levels": [{"charges": "+1/0", "above_valence_band_eV": 1.49, "below_conduction_band_eV": 3.28}]}, "structure": {"cell": {"a": 7.656, "b": 7.966, "c": 8.036, "alpha": 88.43, "beta": 71.37, "gamma": 72.68}, "sites": [["Sr", "2i", 0.1929, 0.151, 0.369], ["C", "2i", 0.1304, 0.872, 0.1738], ["C", "2i", 0.1762, 0.6948, 0.0844], ["C", "2i", 0.1825, 0.6757, 0.9114], ["C", "2i", 0.2108, 0.4854, 0.6554], ["C", "2i", 0.211, 0.5436, 0.1752], ["C", "2i", 0.2239, 0.5077, 0.8353], ["C", "2i", 0.2608, 0.3639, 0.9358], ["O", "2i", 0.0275, 0.9023, 0.3335], ["O", "2i", 0.1325, 0.6229, 0.5915], ["O", "2i", 0.201, 0.9846, 0.0864], ["O", "2i", 0.2743, 0.3331, 0.5788], ["O", "2i", 0.3518, 0.8509, 0.4703], ["O", "2i", 0.4445, 0.9351, 0.7574], ["N", "2i", 0.2533, 0.3809, 0.1033], ["H", "2i", 0.1478, 0.7902, 0.8385], ["H", "2i", 0.2021, 0.5553, 0.3124], ["H", "2i", 0.2924, 0.2313, 0.8803], ["H", "2i", 0.2794, 0.7664, 0.5071], ["H", "2i", 0.3558, 0.9411, 0.8785], ["H", "2i", 0.3782, 0.9192, 0.6766], ["H", "2i", 0.4899, 0.7836, 0.4284]], "relaxed_in": "r²SCAN+rVV10", "starting_structure": "a measured one from the Crystallography Open Database"}, "ground_state": {"method": "r²SCAN+rVV10", "program": "our DFT code", "energy_above_hull_meV_per_atom": 145, "magnetic_order": "none"}, "notes_on_the_results": {"notes": ["Charges from +2 to −2 were calculated, in a supercell of 88 atoms whose images lie 9.2 Å apart. There, at one mean-value k-point, away from Γ, VASP relaxed 15 defect structures with PBEsol, and then, with r²SCAN+rVV10, the best at each charge that the defect held. A relaxation stops, often at its first step in the second functional, once it is predicted to gain under 4 meV more in the first or 8 meV in the second, and that gain is counted. One that runs out of steps may have up to 50 meV left. The size correction (after Kumagai and Oba) uses a static permittivity of 3.7 to 5.4 by axis. Of three sites it is on the one that is lowest at a charge of 0, by 0.85 and 2.54 eV in PBEsol. Its other charges were started only there, and on another site its levels may differ. Of the seven sites that C has, only three were calculated.", "VASP then ran HSE06 on two of the defect's structures and on the perfect cell, with the atoms held. Those are the states that were stable in r²SCAN or might become so, and the hybrid hasn't tested any other charge. The valence-band top is the perfect cell's highest level, moved by r²SCAN's step from its k-point to the true top, and the gap of 4.8 eV is HSE06's by our DFT code.", "As the Fermi level rises through the gap, the defect's charge goes from +1 to 0. (+1/0) lies 1.49 eV above the valence-band top and 3.28 eV below the conduction-band bottom. No negative state was found to be stable in the gap.", "Counting from the valence-band top, the study from r²SCAN+rVV10's energies, in the same gap, has (+1/0) at 1.55 eV.", "At a charge of 0, one O atom nearby moves 1.5 Å towards the site, and then has 1 H at 0.99 Å, while one other O atom moves 1.4 Å towards the site, and 4 atoms have between them formed 1 H–O bond of 0.99 Å and 1 C–C bond of 1.45 Å. At a charge of +1, with one unpaired electron and 61% of the atoms' spin on two C, one O atom nearby moves 1.4 Å towards the site, and then has 1 H at 1.05 Å, while one other O atom moves 1.4 Å towards the site, and 4 atoms have between them formed 1 H–O bond of 1.05 Å and 1 C–C bond of 1.38 Å.", "HSE06 often makes so wide a gap too narrow, by a few tenths of an eV or, in the widest, by over 2 eV, so levels may lie further from one edge or both than is given, and one just inside the true gap may be missed."], "on_the_method": {"known_error": "This sort of defect wasn't checked systematically, but donors' levels deeper than 0.1 eV were 0.3 eV from measured ones on average, and anion vacancies' 0.5 eV."}}, "run_times": {"this_property": ["Our DFT code, r²SCAN single point, 2 runs (44 atoms): 8 s (3×3×3 k-mesh) and 19 s (96 k-points) on 16 vCPUs (AMD EPYC).", "Our DFT code, r²SCAN single point with band energies, 3 runs (44 atoms, 3×3×3 k-mesh): from 11 s (bands at 15 k-points) to 22 s (bands at 124 k-points) on 16 vCPUs (AMD EPYC), summing to 50 s.", "Our DFT code, HSE06 single point with band energies (44 atoms, 12 k-points, bands at 5 k-points): 4.3 min on 16 vCPUs (Intel Xeon).", "Our DFT code, r²SCAN single point with band energies (44 atoms, 48 k-points, bands at 4 k-points): 18 s on 16 vCPUs (Intel Xeon).", "Our DFT code, r²SCAN DFPT Γ-point phonons, permittivity and Born charges with their ground state (44 atoms, 3×3×3 k-mesh, further k-points of its own for the field's response): 2.6 min on 16 vCPUs (Intel Xeon).", "pydefect, finite-size charge corrections, 15 runs: 2 to 3 s each on 4 vCPUs, summing to 34 s.", "Its runs, timed or not, include those on the perfect crystal, and the semilocal search for the defect's structures."]}}